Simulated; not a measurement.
{"series": "Exchange of X in Rh(chd)X with NH3, in the gas", "what_changes": "the ligand X", "about": "These values are gathered from the members' own records, and the series may have further members that aren't given here. A pair of members is compared in the methods that have both. The methods disagree on it if two put it in opposite orders, each by more than any stated margin, and it's otherwise too close to tell if one is within that margin. Signs are counted likewise. A percentage is null where the mean size is within the margin. Agreement between methods doesn't show that they're right.", "quantities": [{"quantity": "the reaction's enthalpy at 298 K, in kJ/mol", "methods_and_checks": ["Single points, in Gaussian bases, on PBE0-D3(BJ) structures, with shared vibrational and spin–orbit terms. CCSD(T) is in a triple-zeta basis, with MP2's correction to quadruple zeta. A member may never have been made. The check that follows covers only the members that are marked as within it. On 30 measured exchange enthalpies (nearly all the mean, per ligand, of replacing all of a centre's halides, methyls or hydrides with HF or water), ωB97M-V is off by a mean of 5 kJ/mol (11%), and passes the marks that were set beforehand."], "members": [{"member": "RhCp(chd) (X = Cp)", "ωB97M-V": 205.4, "PBE0-D3(BJ)": 198.4, "r²SCAN-D4": 189.6, "ωB97M(2)": 222.9, "CCSD(T)": 206.2}, {"member": "Rh(MeCp)(chd) (X = MeCp, methylcyclopentadienyl)", "ωB97M-V": 206.5, "PBE0-D3(BJ)": 199.1, "r²SCAN-D4": 190.8, "ωB97M(2)": 225.7, "CCSD(T)": 209.3}, {"member": "Rh(EtCp)(chd) (X = EtCp, ethylcyclopentadienyl)", "ωB97M-V": 208.7, "PBE0-D3(BJ)": 200.5, "r²SCAN-D4": 191.4, "ωB97M(2)": 227.9, "CCSD(T)": 211.7}, {"member": "Rh(C5Me5)(chd) (X = C5Me5, pentamethylcyclopentadienyl)", "ωB97M-V": 212.1, "PBE0-D3(BJ)": 205.4, "r²SCAN-D4": 195.4, "ωB97M(2)": 234.0, "CCSD(T)": 217.6}, {"member": "Rh(allyl)(chd) (X = allyl, allyl)", "ωB97M-V": 82.9, "PBE0-D3(BJ)": 78.8, "r²SCAN-D4": 74.9, "ωB97M(2)": 85.7, "CCSD(T)": 76.0}, {"member": "Rh(acac)(chd) (X = acac, acetylacetonato)", "ωB97M-V": 140.8, "PBE0-D3(BJ)": 126.1, "r²SCAN-D4": 132.3, "ωB97M(2)": 142.8, "CCSD(T)": 137.1}, {"member": "Rh(hfac)(chd) (X = hfac, hexafluoroacetylacetonato)", "ωB97M-V": 168.2, "PBE0-D3(BJ)": 154.9, "r²SCAN-D4": 162.3, "ωB97M(2)": 169.5, "CCSD(T)": 162.9}, {"member": "Rh(iPr-amd)(chd) (X = iPr-amd, N,N'-diisopropylacetamidinato)", "ωB97M-V": 115.7, "PBE0-D3(BJ)": 105.9, "r²SCAN-D4": 103.3, "ωB97M(2)": 123.0, "CCSD(T)": 120.0}], "agreement": {"margin": 4.0, "all methods": {"on_each_member's_sign": {"agree": 8, "disagree": 0}, "on_each_pair's_order": {"agree": 24, "disagree": 0, "too_close_to_tell": 4}}, "PBE0-D3(BJ) against ωB97M-V": {"on_each_member's_sign": {"agree": 8, "disagree": 0}, "on_each_pair's_order": {"agree": 24, "disagree": 0, "too_close_to_tell": 4}, "mean_difference": -8.9, "mean_absolute_difference_as_percent_of_the_mean_size": 5.3, "mean_absolute_difference_in_changes_between_members_as_percent_of_their_mean_size": 7.3}, "r²SCAN-D4 against ωB97M-V": {"on_each_member's_sign": {"agree": 8, "disagree": 0}, "on_each_pair's_order": {"agree": 24, "disagree": 0, "too_close_to_tell": 4}, "mean_difference": -12.5, "mean_absolute_difference_as_percent_of_the_mean_size": 7.5, "mean_absolute_difference_in_changes_between_members_as_percent_of_their_mean_size": 9.3}, "ωB97M(2) against ωB97M-V": {"on_each_member's_sign": {"agree": 8, "disagree": 0}, "on_each_pair's_order": {"agree": 24, "disagree": 0, "too_close_to_tell": 4}, "mean_difference": 11.4, "mean_absolute_difference_as_percent_of_the_mean_size": 6.8, "mean_absolute_difference_in_changes_between_members_as_percent_of_their_mean_size": 18.1}, "CCSD(T) against ωB97M-V": {"on_each_member's_sign": {"agree": 8, "disagree": 0}, "on_each_pair's_order": {"agree": 24, "disagree": 0, "too_close_to_tell": 4}, "mean_difference": 0.0625, "mean_absolute_difference_as_percent_of_the_mean_size": 2.4, "mean_absolute_difference_in_changes_between_members_as_percent_of_their_mean_size": 9.8}}}, {"quantity": "the saddle point's enthalpy over the separate reactants at 298 K, in kJ/mol", "methods_and_checks": ["Single points, in Gaussian bases, on PBE0-D3(BJ) structures, with shared vibrational and spin–orbit terms. CCSD(T) is in a triple-zeta basis, with MP2's correction to quadruple zeta. A member may never have been made. The check that follows covers only the members that are marked as within it. A check on 9 measured activation energies (of β-hydride elimination from alkyls of B, Al and Ga, and of the decay of SiH4, Si2H6 and GeH4) missed its marks, as only 5 gave a saddle in PBE0. With ωB97M-V added for such saddles, 9 of the same cases give one, and ωB97M-V is off by a mean of 10 kJ/mol (6.3%), and most on Si2H6, whose saddle lies under its products. Its changes between like molecules are 83% off, and too few are clear for a verdict. Any complex of the two reactants isn't calculated here. Where a Lewis acid meets a base such as NH3 or H2O, the barrier from their complex can be higher by 100 kJ/mol or more."], "members": [{"member": "RhCp(chd) (X = Cp)", "note": "PBE0-D3(BJ) gave no saddle here that could be followed down to both sides, so for this barrier the structures and vibrations of the saddle and the reactants are ωB97M-V's. In enthalpy the saddle lies below the separate products, so parting those takes more than this barrier.", "ωB97M-V": 169.4, "PBE0-D3(BJ)": 151.1, "r²SCAN-D4": 134.1, "ωB97M(2)": 176.1, "CCSD(T)": 169.2}, {"member": "Rh(MeCp)(chd) (X = MeCp, methylcyclopentadienyl)", "note": "In enthalpy the saddle lies below the separate products, so parting those takes more than this barrier.", "ωB97M-V": 169.9, "PBE0-D3(BJ)": 149.0, "r²SCAN-D4": 131.2, "ωB97M(2)": 175.2, "CCSD(T)": 168.7}, {"member": "Rh(EtCp)(chd) (X = EtCp, ethylcyclopentadienyl)", "note": "In enthalpy the saddle lies below the separate products, so parting those takes more than this barrier.", "ωB97M-V": 170.6, "PBE0-D3(BJ)": 156.5, "r²SCAN-D4": 139.0, "ωB97M(2)": 177.4, "CCSD(T)": 171.0}, {"member": "Rh(C5Me5)(chd) (X = C5Me5, pentamethylcyclopentadienyl)", "note": "In enthalpy the saddle lies below the separate products, so parting those takes more than this barrier.", "ωB97M-V": 190.0, "PBE0-D3(BJ)": 176.9, "r²SCAN-D4": 157.7, "ωB97M(2)": 196.8}, {"member": "Rh(allyl)(chd) (X = allyl, allyl)", "ωB97M-V": 86.5, "PBE0-D3(BJ)": 67.6, "r²SCAN-D4": 56.5, "ωB97M(2)": 85.0, "CCSD(T)": 83.4}, {"member": "Rh(iPr-amd)(chd) (X = iPr-amd, N,N'-diisopropylacetamidinato)", "note": "In enthalpy the saddle lies below the separate products, so parting those takes more than this barrier.", "ωB97M-V": 12.2, "PBE0-D3(BJ)": 1.7, "r²SCAN-D4": -2.3, "ωB97M(2)": 14.4}], "agreement": {"margin": 4.0, "all methods": {"on_each_member's_sign": {"agree": 5, "disagree": 0, "too_close_to_tell": 1}, "on_each_pair's_order": {"agree": 12, "disagree": 0, "too_close_to_tell": 3}}, "PBE0-D3(BJ) against ωB97M-V": {"on_each_member's_sign": {"agree": 5, "disagree": 0, "too_close_to_tell": 1}, "on_each_pair's_order": {"agree": 12, "disagree": 0, "too_close_to_tell": 3}, "mean_difference": -16.0, "mean_absolute_difference_as_percent_of_the_mean_size": 12.0, "mean_absolute_difference_in_changes_between_members_as_percent_of_their_mean_size": 6.4}, "r²SCAN-D4 against ωB97M-V": {"on_each_member's_sign": {"agree": 5, "disagree": 0, "too_close_to_tell": 1}, "on_each_pair's_order": {"agree": 12, "disagree": 0, "too_close_to_tell": 3}, "mean_difference": -30.4, "mean_absolute_difference_as_percent_of_the_mean_size": 22.8, "mean_absolute_difference_in_changes_between_members_as_percent_of_their_mean_size": 12.1}, "ωB97M(2) against ωB97M-V": {"on_each_member's_sign": {"agree": 6, "disagree": 0}, "on_each_pair's_order": {"agree": 12, "disagree": 0, "too_close_to_tell": 3}, "mean_difference": 4.38, "mean_absolute_difference_as_percent_of_the_mean_size": 3.7, "mean_absolute_difference_in_changes_between_members_as_percent_of_their_mean_size": 5.0}, "CCSD(T) against ωB97M-V": {"on_each_member's_sign": {"agree": 4, "disagree": 0}, "on_each_pair's_order": {"agree": 3, "disagree": 0, "too_close_to_tell": 3}, "mean_difference": -1.03, "mean_absolute_difference_as_percent_of_the_mean_size": 0.8, "mean_absolute_difference_in_changes_between_members_as_percent_of_their_mean_size": 4.5}}}]}